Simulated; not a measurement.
{"formula": "AgIn4Bi", "space_group": "C2/m", "property": "plasma frequency and Fermi velocity", "method": {"name": "r²SCAN", "program": "The DFT code and BoltzTraP2 26.3.1", "known_error": "In our tests on 28 metals, its plasma frequencies missed the measured ones by 13% in the median and were mostly too high, most of all in the magnets Fe and FeSn, at 1.7 and 2.6 times the measured."}, "notes": ["BoltzTraP2 interpolated the bands from 11468 irreducible k-points. The sums over the Fermi surface are at 300 K, without spin–orbit coupling. The plasma frequency is Drude's, unscreened. All electrons are taken to have one mean free path λ, which isn't calculated. Correlations that make electrons heavier are left out.", "The remaining notes are on the crystal's structure and ground state.", "The crystal's structure is within 0.1 Å of space group Immm."], "values": {"plasma_frequency_eV": 5.05, "rms_fermi_velocity_1e5_m_per_s": 8.27, "resistivity_times_mean_free_path_1e-16_ohm_m2": 17.4, "lowest_plasma_frequency_eV": 4.01, "highest_plasma_frequency_eV": 5.96, "resistivity_times_mean_free_path_along_best_axis_1e-16_ohm_m2": 13.7, "resistivity_times_mean_free_path_along_worst_axis_1e-16_ohm_m2": 24.1}, "structure": {"cell": {"a": 15.895, "b": 7.297, "c": 5.878, "beta": 111.32}, "sites": [["Ag", "4i", -0.0009, 0, 0.2611], ["In", "4g", 0, 0.3125, 0], ["In", "4i", 0.1825, 0, 0.1835], ["In", "8j", 0.1141, 0.2887, 0.6127], ["Bi", "4i", 0.2763, 0, 0.7759]], "relaxed_in": "r²SCAN", "starting_structure": "a calculated one from the Alexandria database"}, "ground_state": {"method": "r²SCAN", "program": "dft", "energy_above_hull_meV_per_atom": 109, "magnetic_order": "none"}, "notes_on_the_results": {"notes": ["The plasma frequency is 5.96 eV at 2° from c, 4.99 at 2° from the normal to the bc plane and 4.01 along b, with a root mean square of 5.05. On their own k-mesh, these sums have 0.38 states per eV and atom at the Fermi level.", "The resistivity times λ is 13.7 × 10⁻¹⁶ Ω m² at 3° from c, 17.3 at 3° from the normal to the bc plane and 24.1 along b, with a harmonic mean of 17.4."]}, "run_times": {"this_property": ["r²SCAN single point with band energies, 20 runs (12 atoms, 147 k-points): from 8 s (bands at 72 k-points) to 2.7 min (bands at 1,338 k-points) on 16 vCPUs, summing to 24 min.", "BoltzTraP2, band interpolation and Boltzmann transport, 4 runs (12 atoms, 7 bands): from 11 s (72 irreducible k-points) to 18 s (1,363 irreducible k-points) on 4 vCPUs (Intel Xeon), summing to 53 s.", "BoltzTraP2, band interpolation and Boltzmann transport, 2 runs (12 atoms, 7 bands): 60 s (4,015 irreducible k-points) and 8.3 min (11,468 irreducible k-points) on 32 vCPUs (AMD EPYC).", "Together these used 11 vCPU-hours."]}}